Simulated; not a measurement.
{"formula": "Sc4PtC2", "space_group": "Cmcm", "property": "electric field gradients and quadrupole couplings", "method": {"name": "r²SCAN", "program": "dft", "known_error": "These runs use the DFT code's usual PAW data, as the ground state did."}, "notes": ["The gradients are for atoms at rest. Vzz is the tensor's principal value of largest size. A coupling is the size of eQVzz/h, for the isotope's tabulated quadrupole moment Q (Stone, IAEA, INDC(NDS)-0833, 2021). A site's number counts its element's sites in the structure's order.", "Spin–orbit coupling is left out, which can move the gradients at and beside Pt. In our tests it moved some heavy elements' by next to nothing, and Bi's in Bi₂Se₃ by over half.", "We haven't compared a gradient at Pt with measurement, so the known error doesn't cover it.", "The gradients are those of the magnetic state, whose order, uneven filling of the orbitals or slight distortion can give a site a gradient or an asymmetry that the structure's symmetry forbids. Where it makes a site's atoms differ, the largest is given. An NQR line leaves out the hyperfine field of that order, which would split it."], "caution": "Some of these results are doubtful; see the notes after them.", "structure": {"cell": {"a": 3.419, "b": 11.176, "c": 11.826}, "sites": [["Sc", "4a", 0, 0, 0], ["Sc", "4c", 0, 0.433, 0.25], ["Sc", "8f", 0, 0.2644, 0.604], ["Pt", "4c", 0, 0.1153, 0.25], ["C", "8f", 0, 0.366, 0.0633]], "relaxed_in": "r²SCAN", "starting_structure": "a calculated one from the Alexandria database"}, "values": {"sites": {"Sc1": {"Vzz_1e21_V_per_m2": 8.64, "asymmetry": 0.05, "isotope": "45Sc", "quadrupole_coupling_size_MHz": 46.0, "highest_NQR_line_MHz": 9.85}, "Sc2": {"Vzz_1e21_V_per_m2": -6.86, "asymmetry": 0.29, "isotope": "45Sc", "quadrupole_coupling_size_MHz": 36.5, "highest_NQR_line_MHz": 7.75}, "Sc3": {"Vzz_1e21_V_per_m2": -1.25, "asymmetry": 0.19, "isotope": "45Sc", "quadrupole_coupling_size_MHz": 6.65, "highest_NQR_line_MHz": 1.42}, "Pt": {"Vzz_1e21_V_per_m2": 9.06, "asymmetry": 0.62, "Vzz_axis": "along b"}, "C": {"Vzz_1e21_V_per_m2": 0.61, "asymmetry": 0.38}}}, "ground_state": {"method": "r²SCAN", "program": "dft", "energy_above_hull_meV_per_atom": 69, "magnetic_order": "ferromagnetic", "kind_of_order_is_decided_in_this_method": false}, "notes_on_the_results": {"notes": ["At Pt, a coarser mesh of k-points changes the gradient by 19%.", "By Löwdin's projections in the DFT code, Pt's d orbitals hold 9.10 electrons, and dxy + dx²−y² − (dxz + dyz)/2 − dz² is +0.03, with z along the axis of Vzz. These counts move charge from anions to cations, so they compare only between sites with like neighbours, and to about 0.03 electron. A positive imbalance makes Vzz more positive, but uneven p orbitals, which aren't counted, often outweigh it.", "The gradient at Pt is what is left of large parts that cancel.", "At Sc1, Sc2, Sc3 and C, a coarser mesh of k-points may change the gradient by up to a quarter, or by 0.04 × 10²¹ V/m² where it is small.", "The remaining notes are on the crystal's structure and ground state.", "The magnetic order is undecided, since the lowest states are too close to rank with confidence. DFT often gives a metal weak moments that the real one lacks, so this one's may not be real."]}, "run_times": {"this_property": ["r²SCAN single point with electric field gradients (14 atoms, 900 k-points, spin-polarised): 72 s on 16 vCPUs (Intel Xeon).", "r²SCAN single point with electric field gradients on a coarser k-mesh as a check (14 atoms, 450 k-points, spin-polarised): 2.1 min on 4 vCPUs (Intel Xeon).", "r²SCAN single point (14 atoms, 600 k-points, spin-polarised): 41 s on 16 vCPUs (AMD EPYC).", "Together these used 39 vCPU-minutes."]}}